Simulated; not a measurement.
{"formula": "Zr2Co12P7", "space_group": "P-6", "property": "electric field gradients and quadrupole couplings", "method": {"name": "r²SCAN", "program": "dft", "known_error": "In our tests on 74 crystals, none a known magnet or with a U, 83 quadrupole couplings lay typically 10% from the measured ones, but small ones can be far off, and in four salts with nearly degenerate d orbitals Fe's Mössbauer splittings were mostly 1.6 to 3 times too large."}, "notes": ["The gradients are for atoms at rest. Vzz is the tensor's principal value of largest size. A coupling is the size of eQVzz/h, for the isotope's tabulated quadrupole moment Q (Stone, IAEA, INDC(NDS)-0833, 2021). A site's number counts its element's sites in the structure's order.", "The gradients are those of the magnetic state, whose order, uneven filling of the orbitals or slight distortion can give a site a gradient or an asymmetry that the structure's symmetry forbids. Where it makes a site's atoms differ, the largest is given. An NQR line leaves out the hyperfine field of that order, which would split it.", "The remaining notes are on the crystal's structure and ground state.", "r²SCAN can give a metal moments that are too large, or that the real one lacks, and can choose the wrong order."], "values": {"sites": {"Zr1": {"Vzz_1e21_V_per_m2": -0.49, "asymmetry": 0.0, "isotope": "91Zr", "quadrupole_coupling_size_MHz": 2.07, "highest_NQR_line_MHz": 0.622}, "Zr2": {"Vzz_1e21_V_per_m2": -1.19, "asymmetry": 0.0, "isotope": "91Zr", "quadrupole_coupling_size_MHz": 5.05, "highest_NQR_line_MHz": 1.52}, "Co1": {"Vzz_1e21_V_per_m2": -0.7, "asymmetry": 0.41, "Vzz_axis": "at right angles to c", "isotope": "59Co", "quadrupole_coupling_size_MHz": 7.15, "highest_NQR_line_MHz": 1.5}, "Co2": {"Vzz_1e21_V_per_m2": -2.7, "asymmetry": 0.26, "Vzz_axis": "at right angles to c (towards a neighbouring P)", "isotope": "59Co", "quadrupole_coupling_size_MHz": 27.4, "highest_NQR_line_MHz": 5.84}, "Co3": {"Vzz_1e21_V_per_m2": 0.7, "asymmetry": 0.61, "Vzz_axis": "at right angles to c", "isotope": "59Co", "quadrupole_coupling_size_MHz": 7.13, "highest_NQR_line_MHz": 1.47}, "Co4": {"Vzz_1e21_V_per_m2": -2.24, "asymmetry": 0.04, "Vzz_axis": "at right angles to c", "isotope": "59Co", "quadrupole_coupling_size_MHz": 22.8, "highest_NQR_line_MHz": 4.88}, "P1": {"Vzz_1e21_V_per_m2": 5.43, "asymmetry": 0.0}, "P2": {"Vzz_1e21_V_per_m2": -1.77, "asymmetry": 0.34}, "P3": {"Vzz_1e21_V_per_m2": 1.04, "asymmetry": 0.57}}}, "structure": {"cell": {"a": 8.836, "c": 3.546}, "sites": [["Zr", "1a", 0, 0, 0], ["Zr", "1d", "1/3", "2/3", 0.5], ["Co", "3j", 0.1027, 0.3958, 0], ["Co", "3j", 0.3921, 0.2136, 0], ["Co", "3k", 0.0507, 0.7698, 0.5], ["Co", "3k", 0.5348, 0.1003, 0.5], ["P", "1e", "2/3", "1/3", 0], ["P", "3j", 0.0775, 0.6281, 0], ["P", "3k", 0.2588, 0.0419, 0.5]], "relaxed_in": "r²SCAN", "starting_structure": "a calculated one from the Materials Project"}, "ground_state": {"method": "r²SCAN", "program": "dft", "energy_above_hull_meV_per_atom": 0, "magnetic_order": "ferromagnetic"}, "notes_on_the_results": {"notes": ["By Löwdin's projections, Co1's d orbitals hold 8.02 electrons, and dxy + dx²−y² − (dxz + dyz)/2 − dz² is +0.02, with z along the axis of Vzz; Co2's d orbitals hold 8.03 electrons, and dxy + dx²−y² − (dxz + dyz)/2 − dz² is −0.05, with z along the axis of Vzz; Co4's d orbitals hold 7.91 electrons, and dxy + dx²−y² − (dxz + dyz)/2 − dz² is −0.09, with z along the axis of Vzz. These counts move charge from anions to cations, so they compare only between sites with like neighbours, and to about 0.03 electron. A positive imbalance makes Vzz more positive, but uneven p orbitals, which aren't counted, often outweigh it.", "At Zr1, Zr2, P1, P2 and P3, a coarser mesh of k-points may change the gradient by up to a quarter, or by 0.04 × 10²¹ V/m² where it is small."]}, "run_times": {"this_property": ["r²SCAN single point with electric field gradients, 2 runs (21 atoms, spin-polarised): 71 s (504 k-points) and 3.0 min (1,152 k-points) on 16 vCPUs (AMD EPYC).", "r²SCAN single point (21 atoms, 504 k-points, spin-polarised): 2.1 min on 16 vCPUs (AMD EPYC).", "Together these used 1.7 vCPU-hours."]}}